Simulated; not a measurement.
{"title": "A matched pair for the selective deposition of Mo: Mo(C₆H₆)₂, with Hacac as the inhibitor, on Mo(110) and on Si₃N₄", "precursor": "Mo(C₆H₆)₂ [bis(benzene)molybdenum]", "inhibitor": "Hacac [acetylacetone (enol)]", "co-reactant": "H₂ [hydrogen]", "series": ["Selective deposition: each precursor, after Hacac [acetylacetone (enol)], on two surfaces. The first is bare Mo(110), and the second is amorphous Si₃N₄ with 4.3 NH₂ and 4.3 NH per nm²", "Selective deposition: Mo(C₆H₆)₂ [bis(benzene)molybdenum], after each inhibitor, on two surfaces. The first is bare Mo(110), and the second is amorphous Si₃N₄ with 4.3 NH₂ and 4.3 NH per nm²"], "method": "Plane-wave PAW DFT, on periodic slabs. Learned potentials quenched any glass and proposed the poses and paths, and r²SCAN+rVV10 refined the lowest, so it gives the structures, bond lengths and charges. The other functionals' energies are single points on those structures, with hybrids only where the slab has a gap. A lower pose or path may exist, and only a few sorts of first reaction were searched. On a layer those were up to three sorts at what is left of the surface, and one attack on the inhibitor.", "known_errors": "Such calculations failed our test of whether they predict a measured selectivity. A kinetic rule, which we fixed beforehand, turned their energies into a call of growth on one surface, on the other, or with no selectivity. It was right for 22 of 50 published cases (44%), where always saying “no selectivity” is right for 25. Of the 25 selective cases it got 6 and had 3 backwards, and it called 9 of the other 25 selective. Where all the functionals agreed it was right for 19 of 38. On 24 further cases it got 11, as does that same guess. This tests the slabs, the energies and that rule together, and says nothing of any one energy's accuracy. The simpler comparisons of rates that are given here weren't tested themselves, and neither they nor the methods' agreement should be read as a forecast of whether or where a film grows. Each surface is one small, ideal patch, which is taken to stay as it is. A rate is that of the most reactive site that was found, however scarce, so a face with few such sites can seem as reactive as one with many. Steps, grain boundaries, dirt, later reactions, the precursor's decomposition in the gas and the growth of nuclei are left out, so a ratio of first steps' rates isn't a film's selectivity. This method's transition states missed our check against measurements: r²SCAN+rVV10 put 18 of 19, mostly of small molecules on silicon and metals, lower against the gas than experiments do, and was off by 0.38 eV on average (76% of their mean size, or 3.7 decades in a rate at 250 °C), and rev-vdW-DF2 by 0.30 eV (59%). A second check judged r²SCAN+rVV10's mean errors by pass marks that we fixed beforehand. Its measurements are mostly of small molecules, and its desorptions mostly of weakly bound ones, near 200 K. The 55 free-energy barriers to desorption from metals were 22% off, mostly too high, which passes, but is no better than guessing one value for all (rev-vdW-DF2 was 30% off, mostly too low, and misses). Without Au and Ag r²SCAN+rVV10's error is 32%, which would miss. The 31 on bare oxides and graphite were 18% off, which passes (rev-vdW-DF2 was 29% off, and misses). The 20 prefactors of desorption were 1.5 decades off, mostly too high, which only just passes, but is no better than guessing one value for all. The 16 free-energy barriers to a first reaction on metals were 26% off, mostly too low, which misses (rev-vdW-DF2 was 26% off, mostly too low, and misses). The 14 free-energy barriers to a layer's decomposition on metals were 51% off, mostly too high, which misses, and is no better than guessing one value for all (rev-vdW-DF2 was 50% off, and misses). The worst was four times too high, in a perfect layer that left its fragments no free site, and 3 more layers gave no value. The 10 chances that a precursor reacts at a collision were 4.2 decades off, too high in 8, which misses, and is no better than guessing one value for all (rev-vdW-DF2 was 4.0 decades off, too high in 8, and misses). About half of those references are our estimates from the dose that saturates a face, whereas the calculation is for its best site. The 12 chances that H₂ or CH₄ reacts at a collision with a metal were 1.6 decades off, too high in 12, which passes (rev-vdW-DF2 was 1.0 decades off, too high in 10, and passes). The 43 full layers' densities were 27% off, which misses. On metals the outcome was right for 42 of 43 molecules that react on heating, and 18 of 27 that leave whole, which misses. Another 5 of its slowest cases hadn't ended. No rate was checked for a precursor of Mo, Ru or Hf, on a native oxide, or for any precursor on a layer. The Si₃N₄ slab isn't in its lowest form. The values here count from the slab as it was prepared, unless they say otherwise.", "definitions": "Energies are electronic ones, in eV, with no zero-point term. A binding energy, a top and a reaction energy count from the surface and the molecule apart, and are negative where they lie lower. A reaction's top is its highest saddle, or what stands in for one, and its products may lie higher still. Its barrier is that top above the whole molecule's bound state, as it's given. No barrier was searched between that state and the gas or a path's start, so the desorption barrier is taken as the binding's size. A reaction's values are those of the site where its path was followed, and its product may lie lower at another. A table of the fastest reaction's rates takes each method's own fastest at each temperature. But on a layer each reaction's way in from the gas was followed too, and gives the top where it's the harder step. A layer's loss counts from the intact layer, with any co-reactant apart. It's that of one of the better-held molecules, so a weaker one may go sooner, and the last ones later. A method that has no value for it is given r²SCAN+rVV10's in the fates. Those and the uptakes are a freshly dosed layer's, before any co-reactant. A star marks what is bound to the surface, and ·H a molecule or ligand that has taken up a hydrogen.", "rates": {"about": "Rates are by transition-state theory, from each named method's energies on r²SCAN+rVV10's structures, with a value for each temperature. The spread is the range of the methods' logarithms. rev-vdW-DF2 and optB88-vdW are close kin, so their agreement shows little. Gases are ideal, with their translation, rigid rotation, symmetry number and spin. Calculated vibrations are r²SCAN+rVV10's harmonic ones, of the whole molecule and of the surface's light atoms that it engages. A small imaginary one counts as real, and any under 50 cm⁻¹ is raised to that. Estimated vibrations come from a rule of ours, which turns a gas's rigid motions into soft vibrations and is fitted to calculated ones, so their prefactors are only typical ones. On 919 calculated states, most of them outside that fit, it misses the free energy's thermal part by 12% on average (about 13-fold in a rate at 280 °C), and by far more with bulky ligands, so it's shifted to match a like calculated state where there is one. For a bulky precursor that is bonded or reacting on an insulator's layer, that shift instead comes from fits of ours to how tightly its structure is held, made on about 4,000 calculated states. With each face left out in turn, they miss those states' thermal part by 5% on average (about threefold in a rate at 250 °C). They're less sure in the most crowded states, and at a top that is no saddle. On a conductor's layer the same fits are used, and are less sure, since they were made on insulators. They're corrected there by half of their mean miss on the clean face, for that precursor or else for others. Every site is taken to cover 0.2 nm², to match the calculated one, to ignore its neighbours and to trap each molecule that strikes it while it's empty. Desorption follows from that by detailed balance. “At once” marks a constant over kT/h, about 10¹³ s⁻¹, where this theory fails and no spread is given. A reaction's rate is how fast an unreacted site is converted for good, if that were its only reaction. A product can fall back until its by-product leaves, or until a further step uses it up, which is assumed to take a second. Only the time that a site spends unreacted is counted, so a rate can exceed that step's. A layer's group that leaves as a molecule counts as lost only once it's in the gas. An H atom that splits off an arriving molecule on a metal is assumed not to return. The rate includes the wait for a molecule, so it can't exceed the collisions, and methods that all reach that limit may still differ on the barrier. Tunnelling, other conformers and a weakly bound molecule's free gliding are left out, so the spread isn't the whole error. These are single steps on an ideal face, and not rates of growth.", "celsius": [150, 250, 350], "pressures_Pa": {"precursor": 10, "inhibitor": 100, "co-reactant": 100}}, "surfaces": {"Mo(110)": {"is": "bare Mo(110)", "work_function_eV": {"r²SCAN+rVV10": 4.74}}, "Si₃N₄": {"is": "amorphous Si₃N₄ with 4.3 NH₂ and 4.3 NH per nm²", "note": "This is one patch of 1.2 nm² of one glass, whose sites differ from each other and from other patches'. Its top has tetrahedra that share an edge, which may be unusually reactive.", "slab's_band_edges_from_the_vacuum_eV": {"r²SCAN+rVV10": {"highest_filled": -4.53, "lowest_empty": -0.76}, "HSE06-D3(BJ)": {"highest_filled": -5.15, "lowest_empty": -0.75}}}}, "precursor_on_the_clean_surfaces": {"Mo(110)": {"cell": "1.12 nm², 64 atoms before the gas, 3×3 k-points and 510 eV", "doubts": ["Some of these results are doubtful; see the notes after them."], "whole_molecule": {"held_by": "3 bonds between its Mo and the face's Mo and 15 bonds between its C and the face's Mo", "shortest_distances_Å": {"its Mo to the face's Mo": 2.44, "its C to the face's Mo": 2.16}, "its_most_stretched_bond": "Mo–C, by 128%", "bader_charge_of_the_bound_molecule_e": -2.13, "binding_energy_eV": {"r²SCAN+rVV10": -4.48, "rev-vdW-DF2": -4.0, "optB88-vdW": -3.71, "spread": "0.77 eV (17%)"}, "vibrations": "calculated"}, "fastest_reaction_by_r²SCAN+rVV10_at_250_C": {"equation": "Mo(C₆H₆)₂ → C₁₂H₁₁Mo* + H*, by C–H scission", "doubts": ["Its top is the highest structure on the lowest way through all that DFT's search calculated, and may be no true saddle.", "Some of these results are doubtful; see the notes after them."], "sort": "scission of one of its C–H bonds", "lengths_at_its_top_Å": {"C–H, parting": 1.58}, "bader_charge_of_the_gas's_atoms_at_its_end_e": -2.71, "reaction_energy_eV": {"r²SCAN+rVV10": -4.9, "rev-vdW-DF2": -4.37, "optB88-vdW": -4.07, "spread": "0.83 eV (17%)"}, "vibrations": "calculated", "log10_prefactor_per_second_at_250_C": 13.2, "notes_on_the_results": {"doubts": ["An approximate top stands in for its transition state, so its rate is rough.", "On its path the molecule comes near its periodic image, so the values include that contact."]}}, "notes_on_the_results": {"doubts": ["The bound molecule comes within 2.0 Å of its periodic image, so its energy includes that contact.", "The bound molecule has a bond far longer than in the gas (Mo–C, by 128%), so it's only loosely called whole. Its binding, and the barriers that count from it, are those of a molecule that has already opened or partly come apart."]}}, "Si₃N₄": {"cell": "1.16 nm², 105 atoms before the gas, 1×1 k-points and 510 eV", "whole_molecule": {"held_by": "no bond or hydrogen bond, going by distances", "shortest_distances_Å": {"its Mo to the face's H": 2.92}, "bader_charge_of_the_bound_molecule_e": 0.01, "binding_energy_eV": {"r²SCAN+rVV10": -0.83, "rev-vdW-DF2": -0.71, "optB88-vdW": -0.92, "HSE06-D3(BJ)": -0.93, "ωB97M-V": -0.94, "spread": "0.23 eV (28%)"}, "vibrations": "calculated", "desorption": {"log10_prefactor_per_second_at_250_C": 16.7, "log10_rate_constant_per_second": {"r²SCAN+rVV10": [8.2, 9.9, 10.9], "rev-vdW-DF2": [9.6, 11.0, 11.9], "optB88-vdW": [7.1, 8.9, 10.2], "HSE06-D3(BJ)": [7.0, 8.8, 10.1], "ωB97M-V": [6.9, 8.8, 10.1], "spread": [2.7, 2.2, 1.8]}}}, "fastest_reaction_by_r²SCAN+rVV10_at_250_C": {"equation": "Mo(C₆H₆)₂ → Mo(C₆H₆)* + C₆H₆", "doubts": ["Some of these results are doubtful; see the notes after them."], "sort": "loss of its C₆H₆ to the gas", "lengths_at_its_top_Å": {"Mo–C, parting": 4.66, "Mo–N, forming": 2.37}, "reaction_energy_with_the_by_product_in_the_gas_eV": {"r²SCAN+rVV10": 0.9, "rev-vdW-DF2": 0.91, "optB88-vdW": 0.74, "HSE06-D3(BJ)": 0.77, "spread": "0.17 eV (19%)"}, "desorption_barrier_of_the_by_product_eV": {"r²SCAN+rVV10": 0.53, "rev-vdW-DF2": 0.45, "optB88-vdW": 0.62, "HSE06-D3(BJ)": 0.59, "spread": "0.17 eV (32%)"}, "vibrations": "calculated", "log10_prefactor_per_second_at_250_C": 12.5, "notes_on_the_results": {"doubts": ["Its saddle is very loose, or another motion's."]}}, "other_reactions": [{"equation": "N–H* + Mo(C₆H₆)₂ → N–Mo(C₆H₆)(C₆H₆·H)*", "doubts": ["Its top is the highest structure on the lowest way through all that DFT's search calculated, and may be no true saddle."], "r²SCAN+rVV10": {"reaction_energy_eV": 0.22}, "notes_on_the_results": {"doubts": ["At 250 °C its product mostly falls back."]}}]}}, "inhibitor_on_the_clean_surfaces": {"Mo(110)": {"cell": "1.12 nm², 64 atoms before the gas, 3×3 k-points and 540 eV", "whole_molecule": {"held_by": "2 bonds between its O and the face's Mo and 6 bonds between its C and the face's Mo", "shortest_distances_Å": {"its O to the face's Mo": 2.04, "its C to the face's Mo": 2.22}, "its_most_stretched_bond": "C–O, by 10%", "bader_charge_of_the_bound_molecule_e": -1.25, "binding_energy_eV": {"r²SCAN+rVV10": -2.92, "rev-vdW-DF2": -2.55, "optB88-vdW": -2.43, "spread": "0.49 eV (17%)"}, "vibrations": "calculated", "desorption": {"log10_prefactor_per_second_at_250_C": 20.3, "log10_rate_constant_per_second": {"r²SCAN+rVV10": [-14.8, -8.1, -3.6], "rev-vdW-DF2": [-10.4, -4.5, -0.5], "optB88-vdW": [-9.0, -3.3, 0.4], "spread": [5.8, 4.8, 4.0]}}}, "fastest_reaction_by_r²SCAN+rVV10_at_250_C": {"equation": "Hacac → C₅H₇O₂* + H*, by C–H scission", "doubts": ["Some of these results are doubtful; see the notes after them."], "sort": "scission of one of its C–H bonds", "lengths_at_its_top_Å": {"C–H, parting": 1.49}, "bader_charge_of_the_gas's_atoms_at_its_end_e": -1.76, "vibrations": "calculated", "log10_prefactor_per_second_at_250_C": 13.2, "notes_on_the_results": {"doubts": ["Its reaction energy is that of a lower form of the product, to which no way was calculated."]}}, "other_reactions": [{"equation": "Hacac → acac* + H*, by O–H scission"}]}, "Si₃N₄": {"cell": "1.16 nm², 105 atoms before the gas, 1×1 k-points and 540 eV", "whole_molecule": {"held_by": "2 hydrogen bonds between its O and the face's H", "shortest_distances_Å": {"its O to the face's H": 2.11}, "bader_charge_of_the_bound_molecule_e": 0.0, "binding_energy_eV": {"r²SCAN+rVV10": -0.72, "rev-vdW-DF2": -0.67, "optB88-vdW": -0.85, "HSE06-D3(BJ)": -0.76, "ωB97M-V": -0.76, "spread": "0.18 eV (25%)"}, "vibrations": "calculated", "desorption": {"log10_prefactor_per_second_at_250_C": 17.4, "log10_rate_constant_per_second": {"r²SCAN+rVV10": [10.2, 11.6, 12.5], "rev-vdW-DF2": [10.8, 12.0, 12.9], "optB88-vdW": [8.6, 10.3, 11.4], "HSE06-D3(BJ)": [9.7, 11.2, 12.2], "ωB97M-V": [9.6, 11.1, 12.1], "spread": [2.2, 1.7, 1.5]}}}, "fastest_reaction_by_r²SCAN+rVV10_at_250_C": {"equation": "NH₂* + Hacac → acac* + NH₃ (one of its paths)", "doubts": ["Its top is the highest structure on the lowest way through all that DFT's search calculated, and may be no true saddle.", "Some of these results are doubtful; see the notes after them."], "sort": "condensation of its O–H with the face's N–H group", "lengths_at_its_top_Å": {"O–H, parting": 1.83, "H–N, forming": 1.02, "Si–O, forming": 1.73}, "reaction_energy_with_the_by_product_in_the_gas_eV": {"r²SCAN+rVV10": -0.43, "rev-vdW-DF2": -0.37, "optB88-vdW": -0.56, "HSE06-D3(BJ)": -0.5, "ωB97M-V": -0.58, "spread": "0.21 eV (49%)"}, "vibrations": "calculated", "log10_prefactor_per_second_at_250_C": 11.9, "notes_on_the_results": {"doubts": ["An approximate top stands in for its transition state, so its rate is rough."]}}, "other_reactions": [{"equation": "Hacac → acac* + H*, by O–H scission, opening one of the face's Si–N bonds", "notes_on_the_results": {"doubts": ["At 250 °C its product mostly falls back."]}}, {"equation": "NH₂* + Hacac → acac* + NH₃ (one of its paths)", "r²SCAN+rVV10": {"reaction_energy_with_the_by_product_in_the_gas_eV": -0.04, "the_same_with_the_product_settled_to_a_lower_form_which_the_rates_do_not_use_eV": -0.2}}]}}, "inhibitor_layers": {"Mo(110)": {"form": "a layer of C₅H₇O₂ from Hacac, held by C–Mo and O–Mo bonds (Hacac → C₅H₇O₂* + ½ H₂)", "height_Å": 4.3, "bonds_to_the_face": {"C–Mo": {"for_each_molecule": 4.0, "mean_Å": 2.37}, "O–Mo": {"for_each_molecule": 4.6, "mean_Å": 2.19}}, "share_of_the_face_hidden_from_above": 0.97, "widest_opening_from_above_Å": 0.9, "widest_opening_with_one_missing_Å": 2.8, "energy_of_adding_the_first_eV": {"r²SCAN+rVV10": -3.29, "rev-vdW-DF2": -3.01, "optB88-vdW": -2.99, "spread": "0.30 eV (9%)"}, "loss_by_H₂": {"equation": "C₅H₇O₂* + H₂ → Hacac + H*", "doubts": ["Some of these results are doubtful; see the notes after them."], "vibrations": "calculated", "log10_rate_per_molecule_per_second": {"r²SCAN+rVV10": [-5.8, -3.1, -1.9], "rev-vdW-DF2": [-5.5, -3.8, -2.6], "optB88-vdW": [-6.2, -4.4, -3.1], "spread": [0.7, 1.3, 1.2]}, "notes_on_the_results": {"doubts": ["The layer is crowded, in that its weakest molecule gains 2.1 eV less than a lone one in r²SCAN+rVV10. Any one molecule's loss can relieve that, so a fast loss may only thin the layer."]}}}, "Si₃N₄": {"form": "a layer of C₅H₇O₂ from Hacac, held by O–Si bonds, in place of some of the face's NH₂ (Hacac + NH₂* → C₅H₇O₂* + NH₃)", "molecules_in_the_cell": 4, "molecules_per_nm2": 3.4, "height_Å": 4.0, "bonds_to_the_face": {"O–Si": {"for_each_molecule": 1.0, "mean_Å": 1.68}}, "hydrogen_bonds": {"the face's N–H to its O": {"for_each_molecule": 1.0, "mean_Å": 2.02}}, "share_of_the_face_hidden_from_above": 0.93, "widest_opening_from_above_Å": 1.2, "widest_opening_with_one_missing_Å": 3.9, "face's_protons_left_in_the_cell": {"N–H": 7}, "energy_of_adding_the_first_eV": {"r²SCAN+rVV10": -0.43, "rev-vdW-DF2": -0.37, "optB88-vdW": -0.56, "HSE06-D3(BJ)": -0.5, "ωB97M-V": -0.58, "spread": "0.21 eV (49%)"}, "notes_on_the_results": {"doubts": ["By r²SCAN+rVV10 this form wouldn't be taken up in 100 s at 100 Pa and then stay for a second, between 100 and 300 °C, so the layer may not form."]}}}, "precursor_on_a_full_layer": {"Mo(110)": {"cell": "1.54 nm², with 158 atoms in the slab and its layer, 2×2 k-points and a cutoff of 540 eV", "whole_molecule": {"held_by": "no bond or hydrogen bond, going by distances", "shortest_distances_Å": {"its H to an inhibitor's H": 2.11}, "height_of_its_Mo_above_the_undisturbed_layer's_highest_heavy_atom_Å": 3.5, "bader_charge_of_the_bound_molecule_e": 0.06, "binding_energy_eV": {"r²SCAN+rVV10": -0.57, "rev-vdW-DF2": -0.47, "optB88-vdW": -0.67, "spread": "0.20 eV (35%)"}, "vibrations": "estimated", "desorption": {"log10_prefactor_per_second_at_250_C": 16.4, "log10_rate_constant_per_second": {"r²SCAN+rVV10": [11.0, 12.1, 12.8], "rev-vdW-DF2": [12.2, 13.0, "at once"], "optB88-vdW": [9.8, 11.1, 11.9], "spread": [2.4, 1.9, null]}}}, "other_reactions": [{"equation": "Mo(C₆H₆)₂ → C₁₂H₁₁Mo* + H*, by C–H scission"}]}, "Si₃N₄": "It isn't given here, since this layer isn't shown to stay at any of these temperatures, by any of the methods."}, "precursor_on_a_layer_with_one_molecule_missing": {"Si₃N₄": "It isn't given here, since this layer isn't shown to stay at any of these temperatures, by any of the methods."}, "run_times": {"about": "Measured hours of all the calculations that this pair draws on, most of which other records share. A card is a GPU.", "programs": ["dft", "dft", "PET-MAD-S 1.6.0", "simple-dftd3 1.7"], "r²SCAN+rVV10": {"core_hours": 1548.75, "card_hours": 0.58}, "rev-vdW-DF2": {"core_hours": 169.54}, "optB88-vdW": {"core_hours": 153.49}, "HSE06-D3(BJ)": {"core_hours": 1.3, "card_hours": 0.17}, "ωB97M-V": {"core_hours": 2.83, "card_hours": 0.28}, "searches, and other runs": {"core_hours": 532.49, "card_hours": 0.35}}}